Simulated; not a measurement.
{"material": "I4/mmm MoSi₂(001) on I4/mmm TiAl₃(001)", "family": "joints between two conductors", "design": {"substrate": "TiAl3", "film": "MoSi2", "fit": 1}, "method": "One abrupt interface between two stoichiometric slabs in vacuum, at 0 K, with the film strained to the substrate. Indices are on the axes of each space group's standard setting. Each crystal was relaxed beforehand in r²SCAN+rVV10 in VASP. The learned potential PET-MAD ranked its faces and endings, and with D3 chose the arrangement, and but for magnetic metals and some other magnets set the film's thinning and inner displacements and each slab's far face, which DFT holds as they are. r²SCAN+rVV10 in our DFT code (PAW, 480 eV, dipole correction) relaxed up to 6 Å on each side of the interface, and the same atoms of each slab alone, for up to three pairs of endings. The values are those of the pair with the highest work of separation less the cost of its two cuts, which is the potential's less what the bare slabs gain in DFT.", "check_against_measurements": {"summary": "The works were compared with published values for 30 pairs. The 6 pairs of solid elements, whose values rest on estimated surface energies, were 0.27 J/m² off (root mean square), but the 24 of a metal on a carbide, nitride or boride, mostly measured as liquid drops and then raised by 28% (the median by which the solid metals' calculated surface energies exceed their liquids' measured surface tensions), were 1.3 J/m² too high on average, and their differences hardly beat predicting none (1.15 against 1.26 J/m²). The work functions of 41 faces, nearly all of elements, were 0.31 eV off, and 0.11 eV too low on average. Works between other compounds, and the distance, are unchecked. About a fifth of the library was added after this comparison: most of its magnets, ordered alloys and semimetals, every crystal of over 24 atoms, and those with Pr, Nd or a noble gas.", "properties": {"work of separation": {"bar": "missed, with an error in a change of 1.18 J/m², against a bar of 0.45 and 1.44 for predicting no change", "least_change_taken_as_resolved": "1.45 J/m²"}, "contact potential": {"bar": "missed, with an error in a change of 0.41 eV, against a bar of 0.30 and 0.82 for predicting no change", "least_change_taken_as_resolved": "0.45 eV"}}}, "warnings": ["Nothing tests how far the two crystals would react in time, or whether this interface could be grown. Other faces, endings or oxygen contents can give very different values."], "substrate": {"formula": "TiAl3", "space_group": "I4/mmm", "lattice_lengths_A": [3.816, 3.816, 8.548], "face": "(001)", "cells_in_the_ending": 1, "outer_planes_before_relaxing": "TiAl, Al₂ at 2.1 Å", "on_the_relaxed_bare_face": "each element's outermost atom lies at a depth of 0.0 Å for Al and 0.1 Å for Ti", "bare_work_function_eV": 4.33}, "film": {"formula": "MoSi2", "space_group": "I4/mmm", "lattice_lengths_A": [3.198, 3.198, 7.817], "face": "(001)", "cells_in_the_ending": 1, "outer_planes_before_relaxing": "Si, Mo at 1.3 Å, Si at 2.6 Å", "on_the_relaxed_bare_face": "each element's outermost atom lies at a depth of 0.0 Å for Si and 1.2 Å for Mo", "note": "The lattice lengths are the unstrained crystal's, and the bare levels the strained film's.", "bare_work_function_eV": 4.61}, "fit": "13 cells of MoSi₂(001) on 9 of TiAl₃(001), with [2-30] along [100], in 131.0 Å² and 225 atoms; the film is strained by −0.7% and −0.7% in the plane and +0.5% along its normal", "values": {"work_of_separation_J_per_m2": 3.63, "shortest_distance_across_A": 2.37, "contact_potential_eV": 0.28}, "standard_errors": {}, "definitions": {"work_of_separation_J_per_m2": "The energy to part the interface into two relaxed slabs, with the film still strained.", "shortest_distance_across_A": "The shortest distance between an atom of the substrate and one of the film.", "contact_potential_eV": "The film's work function less the substrate's, on the bare faces that join."}, "search": ["the learned potential PET-MAD, with D3's dispersion, relaxed 32 placings of 2 pairs of endings, and has a work of separation of 3.53 J/m² for this one", "TiAl₃ ends, before relaxing and in one cell of its face, in TiAl, Al₂ at 2.1 Å", "MoSi₂ ends, before relaxing and in one cell of its face, in Si, Mo at 1.3 Å, Si at 2.6 Å"], "other_endings": ["in the same DFT with TiAl₃ ending in Al₂, TiAl at 2.1 Å, which ranks 0.92 J/m² behind: contact potential +0.39 eV and work of separation 2.69 J/m², with a bare work function of 4.22 eV for TiAl₃ and Si–Al nearest across (its joined cell's furthest atom, of Al, moved 0.34 Å)"], "bonding": "shortest distance across 2.37 Å (Si–Ti, the film's atom first); contacts within 1.17 times their covalent radii and 0.7 Å of both atoms' shortest: Si–Ti 13.7 per nm² at 2.37–3.15 Å, Si–Al 7.6 per nm² at 2.46–2.63 Å, Mo–Ti 1.5 per nm² at 3.21 Å", "structure": {"cell_A": [[11.447, 0.0, 0.0], [0.0, 11.447, 0.0], [0.0, 0.0, 35.84]], "symbols": "Al Al Ti Al Al Al Ti Al Al Al Ti Al Al Al Ti Al Al Al Ti Al Al Al Ti Al Al Al Ti Al Al Al Ti Al Al Al Ti Al Al Al Ti Al Al Al Ti Al Al Al Ti Al Al Al Ti Al Al Al Ti Al Al Al Ti Al Al Al Ti Al Al Al Ti Al Al Al Ti Al Al Al Ti Al Al Al Ti Al Al Al Ti Al Al Al Ti Al Al Al Ti Al Al Al Ti Al Al Al Ti Al Al Al Ti Al Al Al Ti Al Si Mo Si Si Mo Si Si Mo Si Si Mo Si Si Mo Si Si Mo Si Si Mo Si Si Mo Si Si Mo Si Si Mo Si Si Mo Si Si Mo Si Si Mo Si Si Mo Si Si Mo Si Si Mo Si Si Mo Si Si Mo Si Si Mo Si Si Mo Si Si Mo Si Si Mo Si Si Mo Si Si Mo Si Si Mo Si Si Mo Si Si Mo Si Si Mo Si Si Mo Si Si Mo Si Si Mo Si Si Mo Si Si Mo Si Si Mo Si Si Mo Si Si Mo Si Si Mo Si Si Mo Si Si Mo Si", "substrate_atoms": 108, "positions_from_the_learned_potential_A": [[1.91, 3.82, 6.51], [3.82, 1.91, 6.51], [3.82, 3.81, 8.55], [1.91, 1.91, 8.61], [3.82, 1.91, 10.7], [1.91, 3.82, 10.7], [1.92, 1.9, 12.82], [3.8, 3.83, 12.84], [1.92, 3.84, 14.98], [3.78, 1.91, 14.98], [11.3, 11.22, 16.97], [1.82, 1.7, 16.99], [1.91, 7.63, 6.51], [3.82, 5.72, 6.51], [3.82, 7.63, 8.55], [1.91, 5.72, 8.61], [3.82, 5.72, 10.7], [1.91, 7.63, 10.7], [1.92, 5.74, 12.85], [3.83, 7.62, 12.84], [1.93, 7.63, 14.97], [3.81, 5.72, 15.01], [0.11, 3.77, 17.14], [1.86, 5.78, 17.11], [1.91, 0.0, 6.51], [3.82, 9.54, 6.51], [3.82, 11.45, 8.55], [1.91, 9.54, 8.61], [3.82, 9.54, 10.7], [1.91, 0.0, 10.7], [1.92, 9.52, 12.83], [3.82, 11.45, 12.81], [1.9, 11.39, 14.92], [3.85, 9.54, 14.98], [11.31, 7.76, 17.16], [1.88, 9.5, 16.95], [5.72, 3.82, 6.51], [7.63, 1.91, 6.51], [7.63, 3.81, 8.55], [5.72, 1.91, 8.61], [7.63, 1.91, 10.7], [5.72, 3.82, 10.7], [5.71, 1.93, 12.82], [7.63, 3.83, 12.81], [5.7, 3.82, 14.97], [7.64, 1.95, 14.87], [3.82, 0.0, 17.16], [5.75, 1.95, 16.93], [5.72, 7.63, 6.51], [7.63, 5.72, 6.51], [7.63, 7.63, 8.55], [5.72, 5.72, 8.61], [7.63, 5.72, 10.7], [5.72, 7.63, 10.7], [5.71, 5.71, 12.84], [7.6, 7.61, 12.8], [5.71, 7.61, 14.98], [7.6, 5.7, 14.98], [3.73, 3.79, 17.18], [5.78, 5.66, 17.1], [5.72, 0.0, 6.51], [7.63, 9.54, 6.51], [7.63, 11.45, 8.55], [5.72, 9.54, 8.61], [7.63, 9.54, 10.7], [5.72, 0.0, 10.7], [5.71, 9.54, 12.82], [7.62, 0.02, 12.77], [5.73, 0.06, 14.92], [7.55, 9.56, 14.85], [3.91, 7.65, 17.18], [5.82, 9.75, 16.98], [9.54, 3.82, 6.51], [0.0, 1.91, 6.51], [0.0, 3.81, 8.55], [9.54, 1.91, 8.61], [11.45, 1.91, 10.7], [9.54, 3.82, 10.7], [9.56, 1.93, 12.8], [0.03, 3.83, 12.81], [9.58, 3.86, 14.92], [0.08, 1.89, 14.86], [7.77, 0.21, 16.96], [9.71, 1.91, 16.67], [9.54, 7.63, 6.51], [0.0, 5.72, 6.51], [0.0, 7.63, 8.55], [9.54, 5.72, 8.61], [11.45, 5.72, 10.7], [9.54, 7.63, 10.7], [9.54, 5.72, 12.84], [0.0, 7.62, 12.81], [9.49, 7.58, 14.92], [0.03, 5.75, 14.98], [7.77, 3.69, 17.15], [9.54, 5.72, 16.96], [9.54, 0.0, 6.51], [0.0, 9.54, 6.51], [0.0, 11.45, 8.55], [9.54, 9.54, 8.61], [11.45, 9.54, 10.7], [9.54, 0.0, 10.7], [9.52, 9.52, 12.8], [0.01, 11.43, 12.77], [9.54, 11.44, 14.8], [11.44, 9.49, 14.88], [7.51, 7.67, 17.14], [9.36, 9.53, 16.68], [9.11, 2.22, 29.33], [9.55, 0.01, 28.07], [9.11, 2.22, 26.82], [8.67, 4.42, 25.51], [9.11, 2.22, 24.24], [9.55, 0.02, 22.93], [9.1, 2.2, 21.62], [9.55, 0.01, 20.28], [9.15, 2.3, 19.05], [2.07, 3.1, 29.33], [2.5, 0.9, 28.07], [2.06, 3.1, 26.82], [1.62, 5.3, 25.51], [2.06, 3.1, 24.24], [2.5, 0.9, 22.95], [2.05, 3.09, 21.67], [2.52, 0.89, 20.42], [2.02, 3.09, 19.11], [10.87, 4.86, 29.33], [11.31, 2.66, 28.07], [10.87, 4.86, 26.82], [10.43, 7.06, 25.51], [10.87, 4.86, 24.24], [11.3, 2.66, 22.95], [10.85, 4.87, 21.67], [11.29, 2.71, 20.41], [10.77, 4.97, 19.14], [6.47, 3.98, 29.33], [6.91, 1.78, 28.07], [6.47, 3.98, 26.82], [6.03, 6.18, 25.51], [6.47, 3.98, 24.24], [6.91, 1.77, 22.93], [6.45, 3.96, 21.63], [6.9, 1.76, 20.32], [6.26, 3.97, 19.09], [3.83, 5.74, 29.33], [4.26, 3.54, 28.07], [3.83, 5.74, 26.82], [3.38, 7.94, 25.51], [3.82, 5.74, 24.24], [4.26, 3.54, 22.95], [3.82, 5.74, 21.65], [4.22, 3.55, 20.39], [3.82, 5.73, 19.08], [1.19, 7.5, 29.33], [1.62, 5.3, 28.07], [1.18, 7.5, 26.82], [0.74, 9.7, 25.51], [1.18, 7.5, 24.24], [1.62, 5.31, 22.95], [1.2, 7.51, 21.64], [1.61, 5.29, 20.4], [1.38, 7.5, 19.09], [9.99, 9.26, 29.33], [10.43, 7.06, 28.07], [9.99, 9.26, 26.82], [9.55, 0.02, 25.51], [9.99, 9.26, 24.24], [10.44, 7.07, 22.95], [10.0, 9.28, 21.62], [10.47, 7.07, 20.42], [9.96, 9.18, 19.05], [8.23, 6.62, 29.33], [8.67, 4.42, 28.07], [8.23, 6.62, 26.82], [7.79, 8.82, 25.51], [8.23, 6.62, 24.24], [8.66, 4.41, 22.95], [8.25, 6.6, 21.66], [8.63, 4.4, 20.41], [8.33, 6.51, 19.14], [5.59, 8.38, 29.33], [6.03, 6.18, 28.07], [5.59, 8.38, 26.82], [5.14, 10.58, 25.51], [5.58, 8.38, 24.24], [6.03, 6.17, 22.94], [5.6, 8.39, 21.66], [6.04, 6.19, 20.4], [5.62, 8.39, 19.11], [2.95, 10.14, 29.33], [3.38, 7.94, 28.07], [2.94, 10.14, 26.82], [2.5, 0.9, 25.51], [2.94, 10.14, 24.24], [3.39, 7.94, 22.95], [2.93, 10.13, 21.65], [3.42, 7.92, 20.39], [3.02, 10.05, 19.12], [0.31, 0.46, 29.33], [0.74, 9.7, 28.07], [0.3, 0.46, 26.82], [11.31, 2.66, 25.51], [0.3, 0.46, 24.24], [0.74, 9.71, 22.93], [0.29, 0.46, 21.62], [0.75, 9.72, 20.32], [0.39, 0.68, 19.12], [7.35, 11.02, 29.33], [7.79, 8.82, 28.07], [7.35, 11.02, 26.82], [6.91, 1.78, 25.51], [7.35, 11.02, 24.24], [7.8, 8.82, 22.95], [7.36, 11.02, 21.62], [7.8, 8.76, 20.41], [7.25, 10.8, 19.12], [4.71, 1.34, 29.33], [5.15, 10.58, 28.07], [4.71, 1.34, 26.82], [4.26, 3.54, 25.51], [4.7, 1.34, 24.24], [5.15, 10.58, 22.95], [4.72, 1.34, 21.65], [5.13, 10.58, 20.42], [4.63, 1.42, 19.12]], "relaxed_positions_A": [[1.91, 3.82, 6.51], [3.82, 1.91, 6.51], [3.82, 3.81, 8.55], [1.91, 1.91, 8.61], [3.82, 1.91, 10.7], [1.91, 3.82, 10.7], [1.92, 1.91, 12.83], [3.81, 3.83, 12.84], [1.91, 3.84, 15.0], [3.76, 1.9, 15.0], [11.26, 11.21, 17.03], [1.8, 1.66, 17.03], [1.91, 7.63, 6.51], [3.82, 5.72, 6.51], [3.82, 7.63, 8.55], [1.91, 5.72, 8.61], [3.82, 5.72, 10.7], [1.91, 7.63, 10.7], [1.92, 5.73, 12.86], [3.83, 7.62, 12.84], [1.94, 7.64, 14.98], [3.82, 5.72, 15.04], [0.1, 3.76, 17.22], [1.84, 5.8, 17.15], [1.91, 0.0, 6.51], [3.82, 9.54, 6.51], [3.82, 11.45, 8.55], [1.91, 9.54, 8.61], [3.82, 9.54, 10.7], [1.91, 0.0, 10.7], [1.92, 9.52, 12.84], [3.82, 11.45, 12.83], [1.91, 11.38, 14.94], [3.87, 9.55, 15.0], [11.29, 7.78, 17.21], [1.87, 9.5, 16.96], [5.72, 3.82, 6.51], [7.63, 1.91, 6.51], [7.63, 3.81, 8.55], [5.72, 1.91, 8.61], [7.63, 1.91, 10.7], [5.72, 3.82, 10.7], [5.71, 1.93, 12.84], [7.63, 3.83, 12.81], [5.69, 3.81, 14.98], [7.65, 1.97, 14.89], [3.82, 0.0, 17.2], [5.76, 1.95, 16.96], [5.72, 7.63, 6.51], [7.63, 5.72, 6.51], [7.63, 7.63, 8.55], [5.72, 5.72, 8.61], [7.63, 5.72, 10.7], [5.72, 7.63, 10.7], [5.71, 5.71, 12.86], [7.6, 7.61, 12.81], [5.72, 7.61, 15.0], [7.6, 5.69, 14.99], [3.68, 3.78, 17.24], [5.79, 5.65, 17.14], [5.72, 0.0, 6.51], [7.63, 9.54, 6.51], [7.63, 11.45, 8.55], [5.72, 9.54, 8.61], [7.63, 9.54, 10.7], [5.72, 0.0, 10.7], [5.71, 9.54, 12.83], [7.62, 0.02, 12.78], [5.73, 0.07, 14.94], [7.54, 9.57, 14.85], [3.95, 7.67, 17.24], [5.84, 9.79, 17.03], [9.54, 3.82, 6.51], [0.0, 1.91, 6.51], [0.0, 3.81, 8.55], [9.54, 1.91, 8.61], [11.45, 1.91, 10.7], [9.54, 3.82, 10.7], [9.56, 1.93, 12.81], [0.03, 3.83, 12.81], [9.6, 3.87, 14.92], [0.09, 1.88, 14.85], [7.82, 0.24, 17.02], [9.73, 1.92, 16.66], [9.54, 7.63, 6.51], [0.0, 5.72, 6.51], [0.0, 7.63, 8.55], [9.54, 5.72, 8.61], [11.45, 5.72, 10.7], [9.54, 7.63, 10.7], [9.54, 5.72, 12.84], [0.0, 7.62, 12.81], [9.48, 7.58, 14.92], [0.03, 5.76, 14.99], [7.79, 3.67, 17.2], [9.54, 5.72, 16.99], [9.54, 0.0, 6.51], [0.0, 9.54, 6.51], [0.0, 11.45, 8.55], [9.54, 9.54, 8.61], [11.45, 9.54, 10.7], [9.54, 0.0, 10.7], [9.52, 9.52, 12.81], [0.01, 11.43, 12.78], [9.54, 11.45, 14.8], [11.43, 9.48, 14.89], [7.52, 7.7, 17.21], [9.35, 9.53, 16.66], [9.11, 2.21, 29.38], [9.55, 0.01, 28.13], [9.11, 2.21, 26.88], [8.67, 4.41, 25.57], [9.1, 2.21, 24.29], [9.54, 0.01, 22.95], [9.1, 2.19, 21.64], [9.54, 0.01, 20.27], [9.2, 2.29, 19.03], [2.06, 3.09, 29.38], [2.5, 0.89, 28.13], [2.06, 3.09, 26.88], [1.62, 5.29, 25.57], [2.06, 3.09, 24.29], [2.5, 0.89, 22.98], [2.06, 3.08, 21.69], [2.53, 0.87, 20.41], [2.03, 3.04, 19.13], [10.87, 4.85, 29.38], [11.31, 2.65, 28.13], [10.87, 4.85, 26.88], [10.43, 7.05, 25.57], [10.87, 4.85, 24.29], [11.3, 2.65, 22.98], [10.84, 4.87, 21.69], [11.3, 2.71, 20.42], [10.75, 4.97, 19.16], [6.47, 3.97, 29.38], [6.9, 1.77, 28.13], [6.47, 3.97, 26.88], [6.02, 6.17, 25.57], [6.46, 3.97, 24.29], [6.91, 1.76, 22.96], [6.46, 3.95, 21.65], [6.91, 1.76, 20.3], [6.29, 3.99, 19.11], [3.83, 5.73, 29.38], [4.26, 3.53, 28.13], [3.82, 5.73, 26.88], [3.38, 7.93, 25.57], [3.82, 5.73, 24.29], [4.26, 3.53, 22.98], [3.82, 5.73, 21.67], [4.22, 3.55, 20.39], [3.82, 5.73, 19.08], [1.18, 7.49, 29.38], [1.62, 5.29, 28.13], [1.18, 7.49, 26.88], [0.74, 9.69, 25.57], [1.18, 7.49, 24.29], [1.62, 5.3, 22.97], [1.19, 7.51, 21.66], [1.6, 5.27, 20.38], [1.36, 7.48, 19.11], [9.99, 9.25, 29.38], [10.43, 7.05, 28.13], [9.99, 9.25, 26.88], [9.55, 0.01, 25.57], [9.99, 9.25, 24.29], [10.43, 7.06, 22.98], [9.99, 9.28, 21.64], [10.46, 7.08, 20.42], [9.89, 9.18, 19.04], [8.23, 6.61, 29.38], [8.67, 4.41, 28.13], [8.23, 6.61, 26.88], [7.78, 8.81, 25.57], [8.22, 6.61, 24.29], [8.66, 4.4, 22.98], [8.25, 6.59, 21.69], [8.63, 4.39, 20.42], [8.34, 6.5, 19.16], [5.59, 8.37, 29.38], [6.02, 6.17, 28.13], [5.58, 8.37, 26.88], [5.14, 10.57, 25.57], [5.58, 8.37, 24.29], [6.02, 6.17, 22.97], [5.59, 8.39, 21.69], [6.04, 6.2, 20.38], [5.61, 8.42, 19.13], [2.94, 10.13, 29.38], [3.38, 7.93, 28.13], [2.94, 10.13, 26.88], [2.5, 0.89, 25.57], [2.94, 10.13, 24.29], [3.38, 7.93, 22.98], [2.91, 10.12, 21.66], [3.42, 7.91, 20.39], [3.02, 10.01, 19.12], [0.3, 0.45, 29.38], [0.74, 9.69, 28.13], [0.3, 0.45, 26.88], [11.31, 2.65, 25.57], [0.3, 0.45, 24.29], [0.74, 9.7, 22.96], [0.28, 0.45, 21.64], [0.73, 9.7, 20.3], [0.4, 0.67, 19.14], [7.35, 11.01, 29.38], [7.79, 8.81, 28.13], [7.35, 11.01, 26.88], [6.9, 1.77, 25.57], [7.34, 11.01, 24.29], [7.79, 8.81, 22.98], [7.37, 11.01, 21.64], [7.79, 8.75, 20.42], [7.24, 10.79, 19.14], [4.71, 1.33, 29.38], [5.14, 10.57, 28.13], [4.7, 1.33, 26.88], [4.26, 3.53, 25.57], [4.7, 1.33, 24.29], [5.14, 10.58, 22.98], [4.73, 1.34, 21.66], [5.11, 10.59, 20.41], [4.62, 1.45, 19.12]], "largest_force_eV_per_A": 0.044}, "run_times": ["structure search with the learned potential PET-MAD and D3 (225 atoms): 312 s on 16 vCPUs (AMD EPYC).", "r²SCAN+rVV10 relaxation of a slab in our DFT code, 5 runs (108 to 225 atoms): 47 to 909 s each on 16 vCPUs (AMD EPYC, Intel Xeon).", "r²SCAN+rVV10 single point of a slab in our DFT code, 2 runs (225 atoms): 299 to 356 s each on 60 vCPUs (AMD EPYC, Intel Xeon).", "r²SCAN+rVV10 single point of a slab in our DFT code, 3 runs (108 to 117 atoms): 45 to 197 s each on 16 vCPUs (AMD EPYC, Intel Xeon)."]}